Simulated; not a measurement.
{"formula": "CsGd2Ag3Te5", "space_group": "Cmcm", "property": "magnetic ground state among collinear orders", "method": {"name": "r²SCAN+rVV10", "program": "dft", "known_error": "On compounds whose moments are Gd's in our tests, it told rightly whether a magnet has a net moment or is an antiferromagnet in 74 of 88, and gave a net moment to 14 of the 68 antiferromagnets. Its competing phases and elements may have used any of our builds. Put on one zero, their energies agreed within 0.13 meV per atom in nine of ten, but about one magnetic run in fifty ended in another state."}, "notes": ["The moments are spins alone, and a site's is that within a sphere whose radius is about 0.4 of its atom's shortest bond.", "The values with spin–orbit coupling rest on a further run, with no atom moved and the spins started along c. All the others leave it out.", "The gap in r²SCAN+rVV10 is typically 20 to 30% too narrow, by our tests.", "With spin–orbit coupling a gap in r²SCAN+rVV10 is usually too narrow, so it needn't be nearer the real one than the gap without."], "caution": "Some of these results are doubtful; see the notes after them.", "structure": {"cell": {"a": 4.556, "b": 16.175, "c": 18.611}, "sites": [["Cs", "4c", 0, 0.0573, 0.25], ["Ag", "4c", 0, 0.3407, 0.25], ["Ag", "8f", 0, 0.4169, 0.5317], ["Gd", "8f", 0, 0.1922, 0.594], ["Te", "4c", 0, 0.7442, 0.25], ["Te", "8f", 0, 0.1749, 0.0719], ["Te", "8f", 0, 0.4372, 0.1197]], "relaxed_in": "r²SCAN+rVV10", "starting_structure": "a measured one from the Crystallography Open Database"}, "values": {"magnetic_order": "antiferromagnetic", "kind_of_order_is_decided_in_this_method": true, "net_moment_μB_per_formula_unit": 0.0, "site_moments_μB": {"Gd": [7.02, -7.02]}, "with_spin_orbit": {"sizes_of_spin_moments_μB": {"Gd": 6.99}}, "without_it_on_the_same_k_points": {"sizes_of_spin_moments_μB": {"Gd": 7.02}}, "list_of_orders": [{"order": "the ground state's order (spins opposed in none of the Gd–Gd pairs at 4.56 Å, all at 4.58 Å, all at 5.81 Å and none at 7.13 Å)", "energy_meV_per_magnetic_atom": -2.2}, {"order": "spins opposed in all of the Gd–Gd pairs at 4.56 Å, half at 4.58 Å, all at 5.81 Å and all at 7.13 Å", "energy_meV_per_magnetic_atom": -2.2}, {"order": "spins opposed in all of the Gd–Gd pairs at 4.56 Å, half at 4.58 Å, all at 5.81 Å and none at 7.13 Å", "energy_meV_per_magnetic_atom": -2.2}, {"order": "spins opposed in none of the Gd–Gd pairs at 4.56 Å, all at 4.58 Å, all at 5.81 Å and all at 7.13 Å", "energy_meV_per_magnetic_atom": -2.0}, {"order": "parallel spins", "energy_meV_per_magnetic_atom": 0}]}, "ground_state": {"method": "r²SCAN+rVV10", "program": "dft", "energy_above_hull_meV_per_atom": 0}, "notes_on_the_results": {"notes": ["By their coarse meshes of k-points, the list's energies can be several meV off.", "Spins are parallel out to 4.56 Å, and opposed in all of the Gd–Gd pairs at 4.58 Å and in all at 5.81 Å. The spins form (012) layers 1.0 to 2.1 Å apart, three up and three down. The pairs that Te bridges at over 140° are Gd–Te–Gd at 5.81 Å (141°), all opposed.", "This is the lowest state found from 13 collinear starts. The list's distances and energies, per Gd, are from rougher runs with fewer k-points, on the structure relaxed from parallel spins. With the full k-points, and relaxed only where that promised a gain, this state lies 2.2 meV per Gd below parallel spins. Relaxing this order promised next to no gain, so its structure is the one to which the parallel start relaxed. The list leaves out further states, from −1.8 up.", "The ground state's band edges weren't searched for again with spin–orbit coupling, so its gap with that may be too wide."]}}